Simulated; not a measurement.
{"formula": "MgTaRu2", "space_group": "P4/mmm", "property": "Bader charges", "method": {"name": "r²SCAN, with Bader's analysis of the density", "program": "our DFT code", "known_error": "In our tests on over 100 crystals, our DFT code's and VASP's mean charges of an element differed by 0.01 e in the median, and by about 0.3 e at most, in perchlorates, where our DFT code's match a calculation with all the electrons."}, "notes": ["A Bader charge is not an oxidation state: in a salt it's usually smaller, and in an alloy it also counts how the atoms share the space.", "Our own script averages the atoms' charges, and gives any maximum of the density on a bond between two like atoms of a non-metal or metalloid to those atoms.", "Electrons between the atoms, as in an electride, count as an atom's unless the density has a maximum there.", "The values leave out spin–orbit coupling."], "values": {"mean_charges_e": {"Mg": 1.58, "Ta": 1.33, "Ru": -1.45}, "mean_basin_volumes_Å3": {"Mg": 5.2, "Ta": 12.9, "Ru": 21.6}}, "structure": {"cell": {"a": 3.129, "c": 6.252}, "sites": [["Mg", "1a", 0, 0, 0], ["Ta", "1b", 0, 0, 0.5], ["Ru", "2h", 0.5, 0.5, 0.26]], "relaxed_in": "r²SCAN", "starting_structure": "a calculated one from the Open Quantum Materials Database"}, "ground_state": {"method": "r²SCAN", "program": "our DFT code", "energy_above_hull_meV_per_atom": 0, "magnetic_order": "none"}, "run_times": {"this_property": ["Our DFT code, r²SCAN single point with Bader charges (4 atoms, 3,388 k-points): 22 s on 4 vCPUs (Intel Xeon)."]}}